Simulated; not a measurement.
{"formula": "Sc2PtZn", "space_group": "Fm-3m", "property": "Bader charges", "method": {"name": "r²SCAN, with Bader's analysis of the density", "program": "our DFT code", "known_error": "In our tests on over 100 crystals, our DFT code's and VASP's mean charges of an element differed by 0.01 e in the median, and by about 0.3 e at most, in perchlorates, where our DFT code's match a calculation with all the electrons."}, "notes": ["A Bader charge is not an oxidation state: in a salt it's usually smaller, and in an alloy it also counts how the atoms share the space.", "Our own script averages the atoms' charges, and gives any maximum of the density on a bond between two like atoms of a non-metal or metalloid to those atoms.", "Electrons between the atoms, as in an electride, count as an atom's unless the density has a maximum there.", "The values leave out spin–orbit coupling."], "values": {"mean_charges_e": {"Sc": 1.59, "Pt": -2.38, "Zn": -0.8}, "mean_basin_volumes_Å3": {"Sc": 10.9, "Pt": 30.1, "Zn": 19.8}}, "structure": {"cell": {"a": 6.596}, "sites": [["Sc", "8c", 0.25, 0.25, 0.25], ["Pt", "4a", 0, 0, 0], ["Zn", "4b", 0.5, 0.5, 0.5]], "relaxed_in": "r²SCAN", "starting_structure": "a calculated one from the Open Quantum Materials Database"}, "ground_state": {"method": "r²SCAN", "program": "our DFT code", "energy_above_hull_meV_per_atom": 0, "magnetic_order": "none"}, "run_times": {"this_property": ["Our DFT code, r²SCAN single point with Bader charges (4 atoms, 14×14×14 k-mesh): 11 s on 4 vCPUs (AMD EPYC)."]}}